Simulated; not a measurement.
{"formula": "Ti2Ir2BiAs", "space_group": "Pm", "property": "point defect", "of": {"defect": "Sn on As's site", "site": ["As", "1b", 0.6203, 0.5, 0.39]}, "method": {"name": "HSE06 supercell at one k-point, with the atoms held where r²SCAN left them after a search in PBEsol, and corrected for its size", "program": "VASP 6.6.1, with our DFT code for the band gap and the permittivities, and pydefect 0.10.1 for the correction"}, "notes": ["This method can miss carriers that trap themselves on low-spin Co in its oxides, so it may miss one on Ir here, and a shallow level may in truth be deep.", "Only the nearest neighbours are listed, so longer bonds may be left out.", "A shallow level's depth isn't the hybrid's own, since the model takes its mass and permittivity from the study in r²SCAN.", "The remaining notes are on the crystal's structure and ground state.", "With spin–orbit coupling a gap in r²SCAN is usually too narrow, so it needn't be nearer the real one than the gap without."], "caution": "The crystal's structure or ground state is in some doubt; see the notes after the results.", "structure": {"cell": {"a": 10.539, "b": 4.289, "c": 10.606, "beta": 109.55}, "sites": [["Ti", "1a", 0, 0, 0], ["Ti", "1a", 0.2403, 0, 0.7553], ["Ti", "1a", 0.489, 0, 0.5099], ["Ti", "1a", 0.748, 0, 0.2739], ["Ti", "1b", 0.1194, 0.5, 0.3985], ["Ti", "1b", 0.3729, 0.5, 0.1353], ["Ti", "1b", 0.6128, 0.5, 0.8787], ["Ti", "1b", 0.8736, 0.5, 0.635], ["Ir", "1a", 0.0018, 0, 0.7563], ["Ir", "1a", 0.238, 0, 0.5174], ["Ir", "1a", 0.5071, 0, 0.2729], ["Ir", "1a", 0.7437, 0, 0.0078], ["Ir", "1b", 0.1239, 0.5, 0.1172], ["Ir", "1b", 0.3595, 0.5, 0.8732], ["Ir", "1b", 0.604, 0.5, 0.6242], ["Ir", "1b", 0.8728, 0.5, 0.4009], ["Bi", "1a", 0.2441, 0, 0.2622], ["Bi", "1a", 0.4926, 0, 0.0118], ["Bi", "1a", 0.7433, 0, 0.7555], ["Bi", "1b", 0.8746, 0.5, 0.1407], ["As", "1a", 0.9938, 0, 0.5134], ["As", "1b", 0.1202, 0.5, 0.8783], ["As", "1b", 0.3651, 0.5, 0.6342], ["As", "1b", 0.6203, 0.5, 0.39]], "relaxed_in": "r²SCAN", "starting_structure": "a calculated one from the Open Quantum Materials Database"}, "values": {"host_band_gap_eV": 1.24, "stable_charges": [0, -1], "transition_levels": [{"charges": "0/-1", "above_valence_band_eV": 0.01, "below_conduction_band_eV": 1.23, "kind": "shallow acceptor"}]}, "ground_state": {"method": "r²SCAN", "program": "our DFT code", "energy_above_hull_meV_per_atom": 69, "magnetic_order": "none"}, "notes_on_the_results": {"notes": ["Charges from +1 to −1 were calculated, in a supercell of 72 atoms whose images lie 10.5 Å apart. There, at one mean-value k-point, away from Γ, VASP relaxed ten defect structures with PBEsol, and then, with r²SCAN, the best at each charge that the defect held. A relaxation stops, often at its first step in the second functional, once it is predicted to gain under 4 meV more in the first or 8 meV in the second, and that gain is counted. One that runs out of steps may have up to 50 meV left. The size correction (after Kumagai and Oba) uses a static permittivity of 27. Of three sites it is on the one that is lowest at a charge of −1, by 0.09 and 0.11 eV in PBEsol. Its other charges were started only there, and on another site its levels may differ. Of the four sites that As has, only three were calculated.", "VASP then ran HSE06 on two of the defect's structures and on the perfect cell, with the atoms held. Those are the states that were stable in r²SCAN or might become so, and the hybrid hasn't tested any other charge. The valence-band top is the perfect cell's highest level, moved by r²SCAN's step from its k-point to the true top, and the gap of 1.2 eV is HSE06's by our DFT code. These values leave out spin–orbit coupling, which narrows the ground state's gap by 0.12 eV.", "As the Fermi level rises through the gap, the defect's charge goes from 0 to −1. (0/−1) is shallow: no deeper state of its hole was found, and a hydrogen-like model with a calculated band mass of 0.58 free-electron masses binds it by roughly 0.011 eV. No positive state was found to be stable in the gap.", "Counting from the valence-band top, the study from r²SCAN's energies, in the same gap, has (0/−1) shallow, about 0.011 eV from the valence-band top by a hydrogen-like model.", "At a charge of −1, it has 4 Ir at 2.66 to 2.71 Å and 6 Ti at 3.03 to 3.09 Å, where As had 4 Ir at 2.55 to 2.62 Å and 6 Ti at 3.01 to 3.06 Å.", "The remaining notes are on the crystal's structure and ground state.", "The ground state's band edges weren't searched for again with spin–orbit coupling, so its gap with that may be too wide.", "Spin–orbit coupling narrows the gap in r²SCAN little, if at all. In our tests on such compounds of Pb, Bi or Po, that gap was typically 20 to 30% narrower than HSE06's, which may itself be too wide."], "on_the_method": {"known_error": "Only two deep acceptors' levels were checked, which were 0.06 and 0.13 eV deeper than measured."}}, "run_times": {"this_property": ["Our DFT code, r²SCAN single point (24 atoms, 24 k-points): 58 s on 4 vCPUs (Intel Xeon).", "Our DFT code, HSE06 single point with band energies (24 atoms, 48 k-points, bands at 1 k-point): 7.2 min on 32 vCPUs (Intel Xeon).", "Our DFT code, r²SCAN single point with band energies (24 atoms, 48 k-points, bands at 4 k-points): 12 s on 16 vCPUs (AMD EPYC).", "Our DFT code, r²SCAN DFPT Γ-point phonons, permittivity and Born charges with their ground state (24 atoms, 63 k-points, 250-point k-mesh for the density and further k-points of its own for the field's response): 12 min on 16 vCPUs (AMD EPYC).", "pydefect, finite-size charge corrections, 10 runs: 3 s each on 4 vCPUs (AMD EPYC), summing to 30 s.", "Its runs, timed or not, include those on the perfect crystal, and the semilocal search for the defect's structures."]}}